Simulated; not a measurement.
{"formula": "Sc2S3", "space_group": "C2/m", "property": "point defect", "of": {"defect": "Cl on S's site", "site": ["S", "4i", 0.2622, 0, 0.7556]}, "method": {"name": "r²SCAN supercell at one k-point, searched from several starting structures in PBEsol, corrected for its size, and set against HSE06's band edges", "program": "VASP 6.6.1, with our DFT code for the band edges and the permittivity, and pydefect 0.10.1 for the correction"}, "notes": ["Charges from +1 to −1 were calculated, in a supercell of 50 atoms whose images lie 10.4 Å apart. There, at one mean-value k-point, away from Γ, VASP relaxed eleven defect structures with PBEsol, and then, with r²SCAN, the best at each charge that the defect held. A relaxation stops, often at its first step in the second functional, once it is predicted to gain under 4 meV more in the first or 8 meV in the second, and that gain is counted. One that runs out of steps may have up to 50 meV left. The size correction (after Kumagai and Oba) uses a static permittivity of 20 to 22 by axis. Of two sites it is on the one that is lowest at a charge of +1, by 0.08 eV in PBEsol. Its other charges were started only there, and on another site its levels may differ.", "Only the nearest neighbours are listed, so longer bonds may be left out.", "The remaining notes are on the crystal's structure and ground state.", "The gap in r²SCAN is typically 20 to 30% too narrow, by our tests."], "caution": "Some of these results are doubtful; see the notes after them.", "values": {"host_band_gap_eV": 1.92, "stable_charges": [1, 0], "transition_levels": [{"charges": "+1/0", "above_valence_band_eV": 1.9, "below_conduction_band_eV": 0.01, "kind": "shallow donor"}], "formation_energy_with_fermi_level_at_valence_band_top_eV": {"+1": -1.43, "0": 0.47}, "formation_energy_with_fermi_level_in_mid_gap_eV": -0.47, "growth_for_these_energies": {"favours_the_defect": "most", "chemical_potentials_from_elements_at_0_K_eV": {"Cl": -2.38, "S": -1.86}, "in_equilibrium_with": ["solid Sc₃S₄ (structure by analogy)", "solid ScSCl from OQMD"]}}, "structure": {"cell": {"a": 6.404, "b": 11.076, "c": 6.37, "beta": 109.55}, "sites": [["Sc", "2a", 0, 0, 0], ["Sc", "2d", 0, 0.5, 0.5], ["Sc", "4g", 0, 0.3328, 0], ["S", "4i", 0.2622, 0, 0.7556], ["S", "8j", 0.2487, 0.338, 0.7595]], "relaxed_in": "r²SCAN", "starting_structure": "a calculated one from the Materials Project"}, "ground_state": {"method": "r²SCAN", "program": "our DFT code", "energy_above_hull_meV_per_atom": 0, "magnetic_order": "none"}, "notes_on_the_results": {"notes": ["Aligned by the mean electrostatic potential, HSE06's valence-band top lies 0.30 eV below r²SCAN's, and its conduction-band bottom 0.29 eV above r²SCAN's, whose gap is 1.33 eV with the supercell's settings. Unless it is said below, a deep level stays put while those edges move, so its depth changes by that edge's shift.", "The level (+1/0) is shallow: no deeper state of its electron was found by a search that began in PBEsol, and a hydrogen-like model with a calculated band mass of 0.47 free-electron masses binds it by roughly 0.015 eV.", "At a charge of +1, it has 4 Sc at 2.68 to 2.81 Å, where S had 4 Sc at 2.57 to 2.64 Å.", "At a charge of −1 the extra electrons spread widely from each of the search's usual starting structures that settled in PBEsol, whose conduction band lies too low. So four distorted starting structures were relaxed again at a k-point where that band lies 0.41 eV higher. None gave a settled structure with those electrons localised in the gap. A DX centre isn't ruled out.", "Cl₂ is taken as no richer than at 1000 K and 1 bar, and all else is at 0 K. With the Fermi level less than 1.43 eV above the valence-band top its energy is below zero, so it would form until it had pushed the Fermi level back.", "Another form of this crystal is 4 meV per atom lower, so this one may be unstable to a distortion that this supercell can't hold."], "on_the_method": {"known_error": "Twenty donors' levels were 0.15 eV from measured ones on average, but the seven deeper than 0.1 eV were 0.4 off and the worst 1.4; formation energies were 0.5 eV off for Schottky and Frenkel pairs, nearly all in halides, and a like calculation of neutral oxygen vacancies was 0.8 eV off."}}, "run_times": {"this_property": ["Our DFT code, r²SCAN single point (10 atoms, 36 k-points): 8 s on 4 vCPUs (AMD EPYC).", "Our DFT code, HSE06 single point with band energies (10 atoms, 80 k-points, bands at 2 k-points): 86 s on 16 vCPUs (AMD EPYC).", "Our DFT code, r²SCAN single point with band energies (10 atoms, 100 k-points, bands at 4 k-points): 8 s on 4 vCPUs (AMD EPYC).", "Our DFT code, r²SCAN DFPT Γ-point phonons, permittivity and Born charges with their ground state (10 atoms, 80 k-points, further k-points of its own for the field's response): 44 s on 16 vCPUs (AMD EPYC).", "pydefect, finite-size charge corrections, 10 runs: 2 to 3 s each on 4 vCPUs (AMD EPYC), summing to 22 s.", "Its runs, timed or not, include those on the perfect crystal, and any on an element, but not those behind its hull of competing phases."]}}